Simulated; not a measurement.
{"formula": "CsSmCdSe3", "space_group": "Cmcm", "property": "the gap and the moments in a hybrid functional", "method": {"name": "a hybrid functional, starting from the crystal as relaxed in r²SCAN+rVV10", "program": "dft", "settings": {"hybrid": "PBE0"}, "run_in": "PBE0", "as_run": ["The DFT code calculated the crystal as relaxed in r²SCAN+rVV10, with no atom moved, in PBE0, which has 25% exact exchange at every range, with the rest of exchange and correlation from PBE."], "in_general": "Bands and any moments are made self-consistent in the hybrid from the ground state's magnetic order, with atoms held and without spin–orbit coupling. The less a crystal screens, the more exact exchange it needs. In our tests against 125 nonmagnetic solids' measured gaps, HSE06 was mostly nearer where PBE0 gave under 5 eV, which averaged 0.5 too wide. PBE0 was nearer above. Beyond 6.5 eV both fell short. The DFT code gives the levels and the moments, and our own scripts find the band edges among them.", "caveats": ["The 4f electrons of Sm are held in the core, so these bands lack their levels, some of which may really lie inside a gap.", "Our PAW files hold the 4f electrons of Sm in the core, as those of a trivalent ion, so its 4f moments and levels are left out unless a method treats that shell by name."]}, "notes": ["The DFT code calculated the crystal as relaxed in r²SCAN+rVV10, with no atom moved, in PBE0, which has 25% exact exchange at every range, with the rest of exchange and correlation from PBE.", "The 4f electrons of Sm are held in the core, so these bands lack their levels, some of which may really lie inside a gap."], "values": {"band_gap_by_PBE0_in_eV": 3.7}, "structure": {"cell": {"a": 4.306, "b": 15.795, "c": 11.225}, "sites": [["Cs", "4c", 0, 0.2572, 0.25], ["Sm", "4a", 0, 0, 0], ["Cd", "4c", 0, 0.5419, 0.25], ["Se", "4c", 0, 0.9399, 0.25], ["Se", "8f", 0, 0.3771, 0.5483]], "relaxed_in": "r²SCAN+rVV10", "starting_structure": "a measured one from the Crystallography Open Database"}, "notes_on_the_results": {"notes": ["Band gap (PBE0): 3.70 eV, direct, at Γ. r²SCAN+rVV10's own gap is 2.56 eV, and direct."]}, "run_times": {"this_calculation": ["PBE0 single point with band energies (12 atoms, 24 k-points, bands at 3 k-points): 94 s on 16 vCPUs (AMD EPYC)."]}}